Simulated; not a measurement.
{"formula": "TiPd5Ge", "space_group": "P4/mmm", "property": "Bader charges", "method": {"name": "r²SCAN, with Bader's analysis of the density", "program": "our DFT code", "known_error": "In our tests on over 100 crystals, our DFT code's and VASP's mean charges of an element differed by 0.01 e in the median, and by about 0.3 e at most, in perchlorates, where our DFT code's match a calculation with all the electrons."}, "notes": ["Sites are numbered by element in the order of the structure's list, and are given only where an element's atoms differ by 0.05 e or more.", "A Bader charge is not an oxidation state: in a salt it's usually smaller, and in an alloy it also counts how the atoms share the space.", "Our own script averages the atoms' charges, and gives any maximum of the density on a bond between two like atoms of a non-metal or metalloid to those atoms.", "Electrons between the atoms, as in an electride, count as an atom's unless the density has a maximum there."], "structure": {"cell": {"a": 3.955, "c": 6.892}, "sites": [["Ti", "1a", 0, 0, 0], ["Pd", "1c", 0.5, 0.5, 0], ["Pd", "4i", 0, 0.5, 0.2764], ["Ge", "1d", 0.5, 0.5, 0.5]], "relaxed_in": "r²SCAN", "starting_structure": "a calculated one, made by putting other elements into a structure from the Materials Project or the Crystallography Open Database and relaxing it with the learned potential PET-OMat"}, "values": {"mean_charges_e": {"Ti": 1.6, "Pd": -0.41, "Ge": 0.45}, "charges_of_unlike_sites_e": {"Pd1": -0.48, "Pd2": -0.39}, "mean_basin_volumes_Å3": {"Ti": 9.6, "Pd": 17.0, "Ge": 13.0}}, "ground_state": {"method": "r²SCAN", "program": "our DFT code", "energy_above_hull_meV_per_atom": 0, "magnetic_order": "none"}, "run_times": {"this_property": ["Our DFT code, r²SCAN single point with Bader charges (7 atoms, 810 k-points): 20 s on 4 vCPUs (AMD EPYC)."]}}